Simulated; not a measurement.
{"fragment": "CH3NC", "formula": "C2H3N", "face": "β-Mo₂N(001)", "about": "Part of a network of reactions for the thermal atomic layer deposition of Mo2N on itself. The slab was cut from the crystal at rev-vdW-DF2's lattice (a = 4.244, c = 7.987 Å), and is 10.3 Å thick, with its lowest 67% of atoms held and Mo and N outermost. In rev-vdW-DF2 it had the lowest surface energy of 12 endings with the film's own formula, of 8 low-index faces that aren't polar, each in its smallest cell. In rev-vdW-DF2's tests of this slab with Cl, CO and an adatom, a finer k-mesh than the energies' moved an energy of adsorption by up to 0.03 eV (1.3%), a wider cell (where the site was the same) by 0.01 eV (0.4%), and more held layers by 0.01 eV (0.6%), where the percentages are of those energies' mean size. In rev-vdW-DF2 3.5% of the bulk crystal's phonon modes are imaginary, down to 125i cm⁻¹, so it may distort, though this slab didn't. By that functional's static energies this ending would take up more N wherever the film is stable, so a lone fragment here binds to a face that would probably be partly covered. Vibrations are taken on a rigid slab, so by the reduced mass the stretch of a bond to one of its N, other than H's, can be a quarter or more too low. The film is taken to be this form of the crystal, though it may grow in another, or be amorphous.", "method": "Plane-wave PAW DFT. rev-vdW-DF2 made the structures and vibrations, from starts that learned potentials proposed, and r²SCAN+rVV10, optB88-vdW and RPBE are single points on those structures. optB88-vdW is close kin to rev-vdW-DF2, so their agreement shows little, and RPBE has no dispersion, so it binds large fragments too weakly. A star marks what is adsorbed. Each fragment is alone in its cell on a clean face, where a film that grows is crowded and rough. Energies are electronic, with no zero-point energy unless they say so. The slab is Mo72N36, with its lowest 72 atoms held, in a cell of 1.08 nm² by 27.5 Å, with a dipole correction. Its k-mesh is 2×2 shifted for structures and 3×3 shifted for energies, which are extrapolated from a Gaussian smearing of 0.2 eV. Each energy had a search for lower electronic states. rev-vdW-DF2's also tested for a magnet, and the other methods have spin only where it found one. Free molecules and solids were relaxed in rev-vdW-DF2 too, in cells and meshes of their own, and each method has one cutoff for them and the slab. Atoms count as bonded within 1.22 times the sum of their covalent radii plus 0.1 Å, and hollows of different stacking aren't told apart. Wavenumbers are with the slab held still, so by the reduced mass the stretch of a bond to one of its atoms is too low, by up to about half where that atom is much the lighter.", "search": "The learned potential PET-MAD relaxed 112 starts, which were made by docking it at random sites. It then tried 64 changes to the lowest. Another learned potential relaxed 144 more starts. DFT relaxed 5 of the proposed structures.", "known_errors": ["Against 9 binding energies of H, O and small molecules on Ru, Rh and Ir, derived from measurements, the mean absolute error was 0.33 eV (29% of the mean size) in rev-vdW-DF2, 0.49 (43%) in r²SCAN+rVV10, 0.33 (29%) in optB88-vdW and 0.29 (25%) in RPBE. In rev-vdW-DF2, all of them were too strong. RPBE's error is mostly that of NH₃ and two alkanes, which it binds too weakly or not at all. In rev-vdW-DF2, 7 differences between them of over 0.2 eV (0.61 on average) were 25% off, and 100% had the right sign. So rev-vdW-DF2 missed our pass mark (0.2 eV and 25%, with differences under 50% off and 85% right in sign). Trends between faces are barely tested. No measured case had a halogen, a precursor or a large ligand, or was on Mo or a compound.", "A random 75 early fragments were searched again, about three times as hard and from another seed. In rev-vdW-DF2 that found a state over 0.1 eV lower (3% of a mean formation energy) in 6 of them, by at most 0.8 eV. The larger ones among them had had about 50 to 65 starts on PET-MAD, where later ones have 112."], "formation_energy_eV": {"reaction": "2 CH4(g) + NH3(g) → CH3NC* + 4 H2(g)", "rev-vdW-DF2": 1.49, "r²SCAN+rVV10": 1.85, "optB88-vdW": 1.52, "RPBE": 2.63, "range": "1.14 eV, 61% of their mean size (0.36 eV without RPBE)", "signs": "agree"}, "in_rev-vdW-DF2": {"bonded": "C to 4 Mo; N to 2 Mo", "bonds_to_the_slab_Å": {"C1–Mo(s)": [2.14, 2.18, 2.25, 2.26], "N2–Mo(s)": [2.2, 2.25]}, "own_bonds_Å": {"C1–N2": 1.36, "N2–C3": 1.46, "C3–H4": 1.1, "C3–H5": 1.1, "C3–H6": 1.1}, "bader_charge_e": -1.13, "bader_charges_e": {"C1": -0.37, "N2": -1.17, "C3": 0.35, "H4": 0.02, "H5": 0.01, "H6": 0.02}, "work_function_eV": {"clean": 4.15, "with_it": 3.9}, "d_band_centre_of_the_bonded_atoms_when_clean_eV": -0.3, "largest_move_of_a_slab_atom_Å": 0.19, "wavenumbers_cm-1": "108 117 178 279 318 345 455 492 915 1076 1108 1270 1394 1429 1431 2915 2972 3024", "poses_and_their_eV_above_it_on_the_structures_mesh": [["C to 4 Mo; N to 2 Mo", 0.0], ["C to 4 Mo; N to 2 Mo", 0.02], ["C to 2 Mo; N to 1 Mo", 0.51]], "structure_Å": "C1 0.00 0.00 0.67; N2 1.10 -0.03 1.48; C3 1.08 0.02 2.93; H4 0.55 -0.86 3.34; H5 0.57 0.94 3.28; H6 2.12 0.02 3.30; Mo(s) -1.36 -1.42 -0.25; Mo(s) 1.57 1.35 -0.23; Mo(s) -1.33 1.39 -0.26; Mo(s) 1.54 -1.39 -0.19"}, "run_times": ["a search for a fragment's poses with the learned potential PET-MAD (114 atoms): 946 s on 16 vCPUs (Intel Xeon).", "relaxations with a learned potential, and not DFT (114 atoms): 28 s on one shared H100.", "rev-vdW-DF2 relaxation of a slab, 6 runs (108 to 114 atoms): 56 to 302 s each on 16 vCPUs (AMD EPYC, Intel Xeon).", "rev-vdW-DF2 single point on a slab, with a search for lower electronic states, 3 runs (108 to 114 atoms): 31 to 1,487 s each on 16 vCPUs (AMD EPYC, Intel Xeon).", "r²SCAN+rVV10 single point on a slab, with a search for lower electronic states, 2 runs (108 to 114 atoms): 227 to 799 s each on 16 vCPUs (AMD EPYC, Intel Xeon).", "optB88-vdW single point on a slab, with a search for lower electronic states, 2 runs (108 to 114 atoms): 95 to 107 s each on 16 vCPUs (AMD EPYC, Intel Xeon).", "RPBE single point on a slab, with a search for lower electronic states, 2 runs (108 to 114 atoms): 117 to 122 s each on 16 vCPUs (AMD EPYC, Intel Xeon).", "rev-vdW-DF2 force constants of an adsorbate by finite differences in the DFT code (114 atoms): 776 s on 16 vCPUs (AMD EPYC)."]}